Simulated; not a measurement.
{"formula": "AgSc5S8", "space_group": "F-43m", "property": "lattice thermal conductivity", "of": {"temperature_K": 300}, "method": {"name": "the phonons' Boltzmann equation with three-phonon, four-phonon and isotope scattering, and wave-like tunnelling between branches, on forces from r²SCAN", "program": "The DFT code, phono3py 4.13 and FourPhonon 1.3, with our own scripts for the force constants", "known_error": "In our test of r²SCAN near 300 K on 44 crystals that are bonded in three dimensions, it lay typically 13% above single crystals' measured values and 50% above polycrystals', and one in ten was off by a factor of 2."}, "notes": ["The crystal is taken as perfectly ordered, and any mixing of its elements on one kind of site, as in a solid solution, would usually lower the conductivity, and greatly if their masses differ widely.", "The conductivity is a mean over directions, for the perfect lattice as it is at 0 K, whether or not that survives to this temperature.", "The force constants were fitted to the forces in 56 randomly displaced supercells, with Born charges found by perturbation theory with r²SCAN.", "The strongest bonds set the cubic forces' share, which says little of a loosely held atom.", "The carriers' medians are weighted by the heat that each mode carries, and that of the free path needn't be the product of the other two. These medians follow whichever modes still carry the heat, so more scattering can raise them.", "Branches are counted from the lowest at each wavevector.", "The phonons' mesh has 729 wavevectors, and a listed mode's share of the heat is that of all its equivalent wavevectors together. The modes nearest Γ also stand for the longer waves that the mesh misses, so their shares, and those of the lowest frequencies, depend on the mesh.", "Tunnelling between branches is in the conductivity, and is left out of the shares of the heat and of the medians.", "An element's sites are numbered in the order in which the structure lists them.", "Wavevectors q are in the reciprocal axes of the conventional cell.", "The remaining notes are on the crystal's structure and ground state.", "r²SCAN puts Cu's and Ag's filled d levels too high, so such a compound's gap is typically 0.6 to 1.1 eV too narrow, and can close."], "values": {"conductivity_W_per_m_K": 3.0, "isotopically_pure_conductivity_W_per_m_K": 3.1, "conductivity_in_100_nm_grains_W_per_m_K": 1.8, "frequency_below_which_heat_is_carried_in_100_nm_grains_cm-1": {"50%": 54, "90%": 185}, "percent_of_heat_by_the_lowest_three_branches_in_100_nm_grains": 57, "lattice_thermal_diffusivity_mm2_per_s": 1.8, "isochoric_heat_capacity_MJ_per_m3_K": 1.7, "heat_carriers": {"median_free_path_nm": 52, "median_speed_km_per_s": 2.4, "median_lifetime_ps": 20, "percent_of_heat_capacity_that_carries_half_the_heat": 0.45}, "frequency_below_which_heat_is_carried_cm-1": {"50%": 37, "90%": 151}, "percent_of_heat_by_frequency_cm-1": {"0 to 20": 13, "20 to 40": 42, "40 to 60": 15, "60 to 80": 4, "80 to 100": 4, "100 to 120": 3, "120 to 140": 4, "140 to 160": 5, "160 to 180": 2, "180 to 200": 2, "over 200": 4}, "percent_of_heat_by_branch": {"1": 23, "2": 26, "3": 25, "4": 0, "5": 2, "6": 2, "7 to 42": 22}, "modes_that_carry_the_most_heat": [{"branch": 3, "at": "q = (1/9, 1/9, 1/9)", "equivalent_wavevectors": 8, "frequency_cm-1": 35, "speed_km_per_s": 5.7, "lifetime_ps": 47, "percent_of_heat": 14.4}, {"branch": 1, "at": "q = (1/9, 1/9, 1/9)", "equivalent_wavevectors": 8, "frequency_cm-1": 15, "speed_km_per_s": 2.4, "lifetime_ps": 120, "percent_of_heat": 6.5}, {"branch": 2, "at": "q = (1/9, 1/9, 1/9)", "equivalent_wavevectors": 8, "frequency_cm-1": 15, "speed_km_per_s": 2.4, "lifetime_ps": 120, "percent_of_heat": 6.5}, {"branch": 3, "at": "q = (2/9, 0, 0)", "equivalent_wavevectors": 6, "frequency_cm-1": 38, "speed_km_per_s": 5.2, "lifetime_ps": 26, "percent_of_heat": 4.8}, {"branch": 2, "at": "q = (2/9, 0, 0)", "equivalent_wavevectors": 6, "frequency_cm-1": 20, "speed_km_per_s": 2.8, "lifetime_ps": 77, "percent_of_heat": 4.1}, {"branch": 1, "at": "q = (2/9, 0, 0)", "equivalent_wavevectors": 6, "frequency_cm-1": 20, "speed_km_per_s": 2.8, "lifetime_ps": 77, "percent_of_heat": 4.1}, {"branch": 1, "at": "q = (1/3, 1/9, 1/9)", "equivalent_wavevectors": 24, "frequency_cm-1": 30, "speed_km_per_s": 2.7, "lifetime_ps": 20, "percent_of_heat": 2.9}, {"branch": 2, "at": "q = (1/3, 1/9, 1/9)", "equivalent_wavevectors": 24, "frequency_cm-1": 31, "speed_km_per_s": 2.4, "lifetime_ps": 25, "percent_of_heat": 2.9}], "heat_capacity_weighted_anharmonic_linewidth_percent_of_frequency": 1.7, "cubic_forces_at_classical_thermal_displacements_percent_of_harmonic": 20, "four_phonon_percent_of_heat_carrying_phonons_scattering": 9, "tunnelling_percent_of_conductivity": 7}, "structure": {"cell": {"a": 10.731}, "sites": [["Ag", "4a", 0, 0, 0], ["Sc", "4c", 0.25, 0.25, 0.25], ["Sc", "16e", 0.6299, 0.6299, 0.6299], ["S", "16e", 0.3828, 0.3828, 0.3828], ["S", "16e", 0.8654, 0.8654, 0.8654]], "relaxed_in": "r²SCAN", "starting_structure": "a calculated one from the Alexandria database"}, "ground_state": {"method": "r²SCAN", "program": "dft", "energy_above_hull_meV_per_atom": 31, "magnetic_order": "none"}, "notes_on_the_results": {"notes": ["The conductivity would be 10% higher without four-phonon scattering, and unchanged in the relaxation-time approximation.", "Our own correction for the longest sound waves, which phono3py's mesh samples poorly, gives 17% of the conductivity.", "The grains' walls are taken to scatter every phonon. The conductivity in grains includes 0.21 W/(m K) of tunnelling, which was calculated again with the walls' scattering added to the modes' widths.", "Tunnelling isn't calculated again for the mean values without four-phonon scattering and with one isotope of each element, but is held at 0.22 W/(m K).", "By the fitted force constants, the lowest optical mode at Γ is 82 cm⁻¹, with 73% of its kinetic energy on Ag, 16% on S and 11% on Sc; and the lowest mode of the waves that double the cell, at L, is 47 cm⁻¹, moving the atoms mostly across the wavevector, with 38% of its kinetic energy on Ag, 32% on S (19% on S2 and 13% on S1) and 29% on Sc (27% on Sc2). A mode can be low because its atoms are heavy, so these shares needn't show which atom is held most loosely.", "A separate calculation of its harmonic spectrum, by frozen waves, found no imaginary mode at its own wavevectors."]}, "run_times": {"this_property": ["Drawing of randomly displaced supercells: 1 s on 4 vCPUs (AMD EPYC).", "r²SCAN single point, 60 runs: from 10 s (42 atoms, 9 k-points) to 27 s (70 atoms, 12 k-points) on 16 vCPUs (AMD EPYC), summing to 17 min.", "r²SCAN DFPT permittivity and Born charges with their ground state (14 atoms, 4×4×4 k-mesh, further k-points of its own for the field's response): 14 s on 16 vCPUs (AMD EPYC).", "phono3py and FourPhonon, phonon Boltzmann transport with three-phonon scattering and randomly sampled four-phonon processes, after a fit of force constants to given forces (14 atoms, 729 three-phonon q-points): 2.5 min on 16 vCPUs (AMD EPYC).", "Together these used 5.3 vCPU-hours."]}}